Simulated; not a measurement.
{"property": "XPS core-level shifts at a defect", "host": "rutile SnO₂", "formula": "SnO2", "space_group": "P4_2/mnm", "defect": "Ga on a site of Sn next to Ta on a site of Sn", "symbol": "Ga_Sn–Ta_Sn(0)", "charge": 0, "series": ["Core-level shifts of Ta in rutile SnO₂", "Core-level shifts of Ga in rutile SnO₂", "Core-level shifts of the host's atoms around a guest on a site of Sn next to Ta on a site of Sn in rutile SnO₂"], "method": "Every value is calculated by DFT, and not measured, in the plane-wave PAW program VASP 6.6.1. The cell has 120 sites, on a lattice from r²SCAN in our DFT code, with one mean-value k-point, a cutoff of 410 eV, a finer grid for the density than usual and the PAW files Ga_d_GW, O, Sn_d and Ta_pv. The start is the lowest state of this charge in an earlier search of many sites, shapes and spins, in r²SCAN and HSE06. Its relaxation is in the meta-GGA r²SCAN, as a closed shell. That state's bonds, charges and core levels are used to choose at most three atoms, within 5.5 Å of the defect. On that structure, r²SCAN, the screened hybrid HSE06 and the GGA PBEsol give each one's binding energy as the difference of two total energies (ΔSCF), without and with a whole core hole. Its electron leaves the cell, the valence electrons relax, and the atoms and the other core electrons are held. The hole has no spin, and there is no spin–orbit coupling. Such an energy holds a constant of the PAW file, so only its shift is given, from a reference in the same supercell. Our own code aligns each cell with the perfect one by its far atoms' core levels, and takes out the potential of a charged defect's images, as Kumagai and Oba's point charges (Phys. Rev. B 89, 195205) in the crystal's calculated static permittivity. Bader charges are from critic2, with the smooth valence density summed in the whole density's basins, so they can differ from all-electron ones. The warm-ups start from neutral atoms' density, which in a charged cell draws a harmless warning from VASP's mixer (BRMIX).", "definitions": "A positive shift is to a higher binding energy. It's that between two peaks of one sample, with one Fermi level, in the limit of few defects. A defect that moves the Fermi level also moves all the peaks together, which isn't counted. A charged defect's own potential is counted, with no screening by free carriers or by a nearby defect of the other sign. The initial-state part is from the Kohn–Sham core level in the ground state, and the screening part is the rest, which is negative where the electrons screen the hole better than at the reference. The final state is the one that an SCF with a closed shell reached, and there are no satellites, widths or intensities. Few atoms lie beside a dilute defect, so a shift doesn't show that its peak could be seen. A small v is a vacancy.", "lab_check": "This method missed its lab check, whose mark was a mean miss of 25%. On 36 shifts of a host's atom with one or two known bonds changed, r²SCAN's mean miss was 0.63 eV, or 56% of the measured shifts' mean size (59% in HSE06 and 52% in PBEsol). Of the 34 that were measured at 0.3 eV or more, it gave 33 the right sign and 1 almost no shift, but it gave the smaller shift of Si–H in silicon the wrong sign. All are lines of O, C, Si, Ge or As, so no metal's line was checked, and none was measured at a lone defect in a bulk crystal. They are of the same bond at a surface, at an interface or in a film, where its strain, screening and charge differ. Our shift was too large in 13 of the 14 where our defect was charged (mostly O–H), and too small in 15 of the 22 where it was neutral. On 6 shifts between two forms of a guest, mostly in heavily doped or implanted samples, r²SCAN's mean miss was 2.55 eV (89%), with every sign right. Most of that miss is from two shifts in SiO₂ between forms of opposite charge, which it made about 2.5 times too large.", "known_error": "In our tests in r²SCAN, a cell about twice as large moved 35 shifts at 16 charged defects by a mean 0.02 eV (1.5% of their mean size) and at most 0.08, and 12 shifts at 6 neutral ones by a mean 0.04 eV (6%) and at most 0.15, at a deep defect in silicon. A cutoff of 600 eV with harder PAW files for the light elements moved 20 shifts by a mean 0.01 eV (0.7%). Like atoms' core levels in the perfect cells differ by up to 0.04 eV, and mostly by under 0.01, so a shift of under 0.1 eV means little. Searching 61 defects again, with three times the random moves, found a lower state at 7 of their 183 stable charges (4%).", "notes": ["In our test on one pair of gas molecules, the frozen core of this PAW file for Ta made the Ta 4f shift 16% larger than all-electron ΔSCF's in PySCF."], "lines": [{"line": "Ta 4f", "atom": "Ta1", "which": "the defect's own Ta", "neighbours_in_r²SCAN": "6 O at 1.93 to 2.06 Å", "Bader_charge_in_r²SCAN_e": 2.98, "against": "the line of Ta_Sn(+1) in the same crystal", "shift_eV": {"r²SCAN": -0.55, "HSE06": -0.57, "PBEsol": -0.52}, "agreement_between_methods": "The three methods agree on the sign. They span 0.05 eV, or 9% of their mean size.", "parts_in_r²SCAN_eV": {"initial_state": -0.58, "screening": 0.03}, "alignment_and_images_included_in_r²SCAN_eV": -0.42, "reference_sites_in_r²SCAN": [{"neighbours": "6 O at 2.00 to 2.01 Å", "Bader_charge_e": 3.0}]}, {"line": "Ga 2p", "atom": "Ga2", "which": "the defect's own Ga", "neighbours_in_r²SCAN": "6 O at 1.97 to 2.16 Å", "Bader_charge_in_r²SCAN_e": 2.01, "against": "the line of Ga_Sn(-1) in the same crystal", "shift_eV": {"r²SCAN": 0.74, "HSE06": 0.75, "PBEsol": 0.7}, "agreement_between_methods": "The three methods agree on the sign. They span 0.05 eV, or 7% of their mean size.", "parts_in_r²SCAN_eV": {"initial_state": 0.78, "screening": -0.04}, "alignment_and_images_included_in_r²SCAN_eV": 0.23, "reference_sites_in_r²SCAN": [{"neighbours": "6 O at 2.01 Å", "Bader_charge_e": 2.02}]}, {"line": "O 1s", "atom": "O4", "which": "the O whose bonds the defect changes most, or one of several such, which is on or near a site of its own, 1.9 Å from the nearest part of the defect", "neighbours_in_r²SCAN": "1 Ta at 1.93 Å, 1 Sn at 2.08 Å and 1 Ga at 2.16 Å", "Bader_charge_in_r²SCAN_e": -1.24, "against": "the line of O in the perfect crystal", "shift_eV": {"r²SCAN": -0.03, "HSE06": -0.02, "PBEsol": -0.02}, "agreement_between_methods": "The three methods agree that it's within 0.1 eV of zero. They span 0.01 eV.", "parts_in_r²SCAN_eV": {"initial_state": 0.14, "screening": -0.17}, "alignment_and_images_included_in_r²SCAN_eV": -0.19, "reference_sites_in_r²SCAN": [{"neighbours": "3 Sn at 2.06 to 2.07 Å", "Bader_charge_e": -1.29}]}], "structure_in_r²SCAN": {"shape": "One Ta lies on a 6-fold site of Sn, with 6 O at 1.93 to 2.06 Å. One Ga lies on a 6-fold site of Sn, with 6 O at 1.97 to 2.16 Å. Those two atoms are 3.17 Å apart.", "largest_force_eV_per_Å": 0.03, "triplet_above_the_closed_shell_at_this_structure_and_k_point_eV": 2.66, "nearest_and_most_shifted_atoms": {"columns": "atom, x, y and z (Å from the defect's middle), Bader charge (e), and initial-state shift (eV; Ga 2p, O 1s, Sn 3d and Ta 4f) from its own site in the perfect crystal, or for one of the defect's own atoms from its reference", "rows": ["Ta1 0.000 0.000 1.586 +2.98 -0.58", "Ga2 0.000 0.001 -1.586 +2.01 +0.78", "O3 0.911 -0.913 0.145 -1.24 +0.14", "O4 -0.910 0.912 0.144 -1.24 +0.14", "O5 -0.908 0.912 -3.078 -1.29 -0.35", "O6 0.910 -0.912 -3.078 -1.29 -0.35", "O7 1.397 1.399 -1.494 -1.27 -0.20", "O8 -1.397 -1.399 -1.494 -1.27 -0.20", "O9 1.421 1.418 1.689 -1.28 +0.25", "O10 -1.421 -1.418 1.689 -1.28 +0.25", "O11 -0.902 0.906 3.205 -1.29 +0.08", "O12 0.902 -0.906 3.206 -1.29 +0.08", "Sn13 0.000 0.000 -4.684 +2.58 -0.13", "Sn14 0.000 0.000 4.873 +2.58 +0.15", "O15 -3.305 1.462 -1.503 -1.29 -0.04", "O16 3.305 -1.462 -1.503 -1.29 -0.04"]}, "references": {"Ga_Sn(-1)": "One Ga lies on a 6-fold site of Sn, with 6 O at 2.01 Å.", "Ta_Sn(+1)": "One Ta lies on a 6-fold site of Sn, with 6 O at 2.00 to 2.01 Å."}, "primitive_cell_Å": ["0.0000 0.0000 3.2007", "4.7596 0.0000 0.0000", "0.0000 4.7596 0.0000"], "supercell_matrix": [[-2, 2, -1], [2, -1, -2], [-2, -2, 1]], "nearest_image_Å": 12.4}, "run_times": ["r²SCAN relaxation in VASP, with core levels and a triplet's single point, 3 runs (120 atoms): 384 to 952 s each on 16 vCPUs (AMD EPYC).", "r²SCAN relaxation of the perfect cell in VASP, with core levels (120 atoms): 289 s on 16 vCPUs (AMD EPYC).", "r²SCAN single point in VASP, and its Bader charges in critic2, 4 runs (120 atoms): 228 to 354 s each on 16 vCPUs (AMD EPYC, Intel Xeon).", "r²SCAN single points without a core hole and with each, in VASP, from a semilocal warm-up, 4 runs (120 atoms): 395 to 1,445 s each on 16 vCPUs (AMD EPYC, Intel Xeon).", "HSE06 single point without a core hole, in VASP, from a semilocal warm-up, 4 runs (120 atoms): 809 to 1,054 s each on 16 vCPUs (AMD EPYC).", "HSE06 single point with a core hole, in VASP, from a semilocal warm-up, 6 runs (120 atoms): 551 to 1,063 s each on 16 vCPUs (AMD EPYC, Intel Xeon).", "PBEsol single points without a core hole and with each, in VASP, from a semilocal warm-up, 4 runs (120 atoms): 224 to 769 s each on 16 vCPUs (AMD EPYC, Intel Xeon).", "PBEsol single point without a core hole, in VASP, from a semilocal warm-up (120 atoms): 115 s on 16 vCPUs (AMD EPYC)."]}